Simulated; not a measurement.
{"formula": "CuSnF5", "space_group": "C2/c", "property": "electronic permittivity and Born charges", "method": {"name": "HSE06 perturbation theory, with the ions held, on the structure from r²SCAN", "program": "dft", "known_error": "In our tests of HSE06 on 19 crystals without moments, the electronic permittivity was typically 2% from the measured one, and at worst 35% too low."}, "notes": ["The indices and the reflectance, at normal incidence, hold well below the gap and above the vibrations, and the polarisability is by Clausius and Mossotti's relation. A single permittivity is a mean over directions, and the single index and the reflectance follow from the mean electronic permittivity. The principal indices are listed lowest first, and the birefringence is their spread.", "Tensors have x along a and y in the plane of a and b, and a Born tensor is that of the atom at its site's listed position, with a row for each direction of the field. An element's sites are numbered in the structure's order.", "The structure's stability wasn't tested in HSE06.", "The values leave out spin–orbit coupling.", "The remaining notes are on the crystal's structure and ground state.", "r²SCAN puts Cu's and Ag's filled d levels too high, so such a compound's gap is typically 1 to 2 eV too narrow, and can close."], "caution": "Some of these results are doubtful; see the notes after them.", "values": {"electronic_permittivity": 2.82, "refractive_index": 1.68, "principal_refractive_indices": [1.63, 1.676, 1.728], "birefringence": 0.097, "reflectance_below_the_gap": 0.064, "electronic_polarisability_Å3_per_formula_unit": 9.32, "electronic_permittivity_tensor": [[2.77, 0, 0.07], [0, 2.98, 0], [0.07, 0, 2.69]], "born_charges_e": [{"site": "Cu", "mean": 1.14, "tensor": [[1.3, 0, 0.1], [0, 1.03, 0], [0.08, 0, 1.09]]}, {"site": "Sn", "mean": 3.85, "tensor": [[3.84, 0.2, -0.14], [-0.16, 3.64, -0.4], [-0.22, -0.13, 4.08]]}, {"site": "F1", "mean": -1.26, "tensor": [[-1.0, 0, 0.65], [0, -0.88, 0], [0.67, 0, -1.91]]}, {"site": "F2", "mean": -0.93, "tensor": [[-0.79, -0.16, 0.06], [-0.12, -1.2, -0.07], [0.08, 0.1, -0.81]]}, {"site": "F3", "mean": -0.93, "tensor": [[-1.28, -0.11, -0.36], [0.13, -0.7, 0.08], [-0.35, -0.1, -0.82]]}]}, "structure": {"cell": {"a": 8.682, "b": 6.69, "c": 8.032, "beta": 117.47}, "sites": [["Cu", "4e", 0, 0.503, 0.25], ["Sn", "4a", 0, 0, 0], ["F", "4e", 0, 0.9272, 0.25], ["F", "8f", 0.0408, 0.2813, 0.4671], ["F", "8f", 0.2479, 0.4447, 0.8627]], "relaxed_in": "r²SCAN", "starting_structure": "a calculated one from the Alexandria database"}, "ground_state": {"method": "r²SCAN", "program": "dft", "energy_above_hull_meV_per_atom": 95, "magnetic_order": "none"}, "notes_on_the_results": {"notes": ["Where the gap without exact exchange is narrow or closed, as it is here, HSE06's electronic permittivity can be far off."]}, "run_times": {"this_property": ["HSE06 single point (14 atoms, 45 k-points): 16 s on 16 vCPUs (AMD EPYC).", "HSE06 DFPT permittivity and Born charges with their ground state (14 atoms, 45 k-points): 23 min on 16 vCPUs (AMD EPYC).", "Together these used 6.1 vCPU-hours."]}}